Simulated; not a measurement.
{"formula": "Sr2SnTe3", "space_group": "Immm", "property": "Bader charges", "method": {"name": "r²SCAN+rVV10, with Bader's analysis of the density", "program": "our DFT code", "known_error": "In our tests on over 100 crystals, our DFT code's and VASP's mean charges of an element differed by 0.01 e in the median, and by about 0.3 e at most, in perchlorates, where our DFT code's match a calculation with all the electrons."}, "notes": ["A Bader charge is not an oxidation state: in a salt it's usually smaller, and in an alloy it also counts how the atoms share the space.", "Our own script averages the atoms' charges, and gives any maximum of the density on a bond between two like atoms of a non-metal or metalloid to those atoms.", "The values leave out spin–orbit coupling.", "The remaining notes are on the crystal's structure and ground state.", "The gap in r²SCAN+rVV10 is typically 20 to 30% too narrow, by our tests."], "structure": {"cell": {"a": 4.647, "b": 6.563, "c": 13.991}, "sites": [["Sr", "4i", 0, 0, 0.333], ["Sn", "2a", 0, 0, 0], ["Te", "2d", 0.5, 0, 0.5], ["Te", "4j", 0.5, 0, 0.1608]], "relaxed_in": "r²SCAN+rVV10", "starting_structure": "a calculated one from the Alexandria database"}, "values": {"mean_charges_e": {"Sr": 1.47, "Sn": 0.77, "Te": -1.24}, "mean_basin_volumes_Å3": {"Sr": 20.5, "Sn": 27.0, "Te": 48.5}}, "ground_state": {"method": "r²SCAN+rVV10", "program": "our DFT code", "energy_above_hull_meV_per_atom": 38, "magnetic_order": "none"}, "run_times": {"this_property": ["Our DFT code, r²SCAN+rVV10 single point with Bader charges (6 atoms, 200 k-points): 20 s on 4 vCPUs (AMD EPYC)."]}}